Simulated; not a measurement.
{"formula": "Sr2Cu2ZrS5", "space_group": "C2/m", "property": "electric field gradients and quadrupole couplings", "method": {"name": "r²SCAN", "program": "dft", "known_error": "In our tests on 74 crystals, 83 quadrupole couplings of various elements lay typically 10% from the measured ones, and within 25% four times in five, though small ones can be far off."}, "notes": ["The gradients are for atoms at rest. Vzz is the tensor's principal value of largest size. A coupling is the size of eQVzz/h, for the isotope's tabulated quadrupole moment Q (Stone, IAEA, INDC(NDS)-0833, 2021). A site's number counts its element's sites in the structure's order.", "The remaining notes are on the crystal's structure and ground state.", "r²SCAN puts Cu's and Ag's filled d levels too high, so such a compound's gap is typically 0.6 to 1.1 eV too narrow, and can close."], "caution": "Some of these results are doubtful; see the notes after them.", "values": {"sites": {"Sr": {"Vzz_1e21_V_per_m2": 4.97, "asymmetry": 0.37, "isotope": "87Sr", "quadrupole_coupling_size_MHz": 36.7, "highest_NQR_line_MHz": 6.05}, "Cu": {"Vzz_1e21_V_per_m2": 2.07, "asymmetry": 0.26, "Vzz_axis": "towards a neighbouring S", "isotope": "63Cu", "quadrupole_coupling_size_MHz": 11.0, "highest_NQR_line_MHz": 5.56}, "Zr": {"Vzz_1e21_V_per_m2": -7.67, "asymmetry": 0.4, "isotope": "91Zr", "quadrupole_coupling_size_MHz": 32.6, "highest_NQR_line_MHz": 9.51}, "S1": {"Vzz_1e21_V_per_m2": 7.67, "asymmetry": 0.3, "isotope": "33S", "quadrupole_coupling_size_MHz": 12.9, "highest_NQR_line_MHz": 6.53}, "S2": {"Vzz_1e21_V_per_m2": 3.46, "asymmetry": 0.94, "isotope": "33S", "quadrupole_coupling_size_MHz": 5.8, "highest_NQR_line_MHz": 3.31}, "S3": {"Vzz_1e21_V_per_m2": -1.66, "asymmetry": 0.45, "isotope": "33S", "quadrupole_coupling_size_MHz": 2.78, "highest_NQR_line_MHz": 1.43}}}, "structure": {"cell": {"a": 13.078, "b": 3.877, "c": 9.118, "beta": 116.47}, "sites": [["Sr", "4i", 0.1741, 0, 0.7021], ["Cu", "4i", 0.4444, 0, 0.7079], ["Zr", "2a", 0, 0, 0], ["S", "2d", 0, 0.5, 0.5], ["S", "4i", 0.1536, 0, 0.3011], ["S", "4i", 0.385, 0, 0.057]], "relaxed_in": "r²SCAN", "starting_structure": "a calculated one, made by putting other elements into a structure from the Materials Project or the Crystallography Open Database and relaxing it with the learned potential PET-OMat"}, "ground_state": {"method": "r²SCAN", "program": "dft", "energy_above_hull_meV_per_atom": 0, "magnetic_order": "none"}, "notes_on_the_results": {"notes": ["By Löwdin's projections, Cu's d orbitals hold 9.74 electrons, and dxy + dx²−y² − (dxz + dyz)/2 − dz² is +0.03, with z along the axis of Vzz. These counts move charge from anions to cations, so they compare only between sites with like neighbours, and to about 0.03 electron. A positive imbalance makes Vzz more positive, but uneven p orbitals, which aren't counted, often outweigh it.", "Where the asymmetry is near 1, Vzz's sign and axis say little."]}, "run_times": {"this_property": ["r²SCAN single point with electric field gradients (10 atoms, 200 k-points): 12 s on 4 vCPUs (AMD EPYC).", "r²SCAN single point (10 atoms, 200 k-points): 23 s on 4 vCPUs (AMD EPYC).", "Together these used 2.3 vCPU-minutes."]}}